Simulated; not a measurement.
{"formula": "Sc12Co5Bi", "space_group": "Immm", "property": "altermagnetism and spin splitting", "method": {"name": "r²SCAN", "program": "dft", "known_error": "Its classing of a given order agreed with a second analysis for all 137 antiferromagnets in our tests, so it is as sure as the calculated order and structure."}, "notes": ["These values belong to the calculated collinear order, which may well not be the real one, and another order would have others.", "The values leave out spin–orbit coupling.", "The remaining notes are on the crystal's structure and ground state.", "r²SCAN can give a metal moments that are too large, or that the real one lacks, and can choose the wrong order."], "caution": "The crystal's structure or ground state is in some doubt; see the notes after the results.", "structure": {"cell": {"a": 8.789, "b": 8.761, "c": 9.205}, "sites": [["Sc", "8l", 0, 0.305, 0.3112], ["Sc", "8m", 0.202, 0, 0.2171], ["Sc", "8n", 0.1823, 0.2776, 0], ["Co", "2a", 0, 0, 0], ["Co", "4e", 0.3689, 0, 0], ["Co", "4j", 0.5, 0, 0.384], ["Bi", "2c", 0.5, 0.5, 0]], "relaxed_in": "r²SCAN", "starting_structure": "a calculated one from the Open Quantum Materials Database"}, "values": {"is_altermagnet": false, "largest_spin_moment_within_a_sphere_μB": 1.37}, "ground_state": {"method": "r²SCAN", "program": "dft", "energy_above_hull_meV_per_atom": 0, "magnetic_order": "antiferromagnetic", "kind_of_order_is_decided_in_this_method": false}, "notes_on_the_results": {"notes": ["In the calculated order, spins are parallel out to 5.55 Å, and opposed in half of the Co1–Co2 pairs at 6.46 Å and in none of the Co2–Co2 pairs at 6.49 Å. An element's sites are numbered as they come in the structure. The real crystal's pattern can be another.", "It isn't an altermagnet, since a translation takes one spin's atoms to the other's, which makes the two spins' bands the same at every k-point. None of the orders that were searched is one.", "The remaining notes are on the crystal's structure and ground state.", "The magnetic order is undecided, since the lowest states are too close to rank with confidence."]}}